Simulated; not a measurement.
{"formula": "Ba4Zr3TiO12", "space_group": "P4/mmm", "property": "quasiparticle band gap", "method": {"name": "G₀W₀ from r²SCAN with the DFT code's correction for the incomplete basis, without phonons or spin–orbit coupling, but for the values that name the coupling", "program": "The DFT code, with the basis correction from", "known_error": "In our tests on 28 compounds of Ti, V or Cr, G₀W₀ from r²SCAN with the basis correction and the self-energy's diagonal alone missed 9 measured band gaps by 0.3 eV on average (by 6% in the median) and by 0.9 at worst, and was too wide in 7 and too narrow in 2. It lay from 0.27 eV below to 2.61 eV above the 19 measured optical gaps, which excitons can lower, and differed from them by 32% in the median. Spin–orbit coupling was included in 24 of those tests."}, "notes": ["Whether the gap is direct is left open, since the calculated cell is nearly 4 copies of a smaller one, whose bands it folds together.", "For the gap with spin–orbit coupling, each band edge is moved as the coupling moves it in r²SCAN.", "Excitons absorb light below this gap: by some tens of meV in a covalent semiconductor, by up to several tenths of an eV in an oxide, and by 1 to 4 eV where molecular ions or separate groups, such as NO₂⁻ or VO₄³⁻, hold them."], "values": {"band_gap_eV": 3.38, "gap_type": null, "least_direct_gap_eV": null, "numerical_error_eV": 0.25, "quasiparticle_weight_at_valence_top": 0.73, "quasiparticle_weight_at_conduction_bottom": 0.74, "gap_between_the_same_states_in_r²SCAN_eV": 2.26, "gap_between_the_same_states_with_bare_exchange_eV": 14.5, "band_gap_with_spin_orbit_eV": 3.37}, "structure": {"cell": {"a": 4.165, "c": 16.566}, "sites": [["Ba", "2g", 0, 0, 0.1278], ["Ba", "2g", 0, 0, 0.3831], ["Zr", "1c", 0.5, 0.5, 0], ["Zr", "2h", 0.5, 0.5, 0.2546], ["Ti", "1d", 0.5, 0.5, 0.5], ["O", "2e", 0, 0.5, 0.5], ["O", "2f", 0, 0.5, 0], ["O", "2h", 0.5, 0.5, 0.1276], ["O", "2h", 0.5, 0.5, 0.3836], ["O", "4i", 0, 0.5, 0.2544]], "relaxed_in": "r²SCAN", "starting_structure": "a calculated one from the Materials Project"}, "ground_state": {"method": "r²SCAN", "program": "dft", "energy_above_hull_meV_per_atom": 12, "band_gap_eV": 2.24, "magnetic_order": "none"}, "notes_on_the_results": {"notes": ["On 64 k-points, with the screening and the empty bands cut off at 100 eV, G₀W₀'s gap is an unconverged 3.45 eV between the final edge states. Extrapolating the mesh, from 18 and 64 points, changes that by −0.01 eV. The DFT code's own correction for the incomplete basis, taken from two further runs on that finer mesh, one without it and one with it and with the program's own choice of bands and screening cutoff, changes it by −0.07 eV. The numerical error is about ±0.25 eV, mostly from the basis. The basis's share of that error isn't measured for this crystal, but is taken as 40% of the correction, and at least 0.25 eV.", "The compact d levels of Ti converge very slowly with the basis in GW, so where they form a band edge, the gap rests on the DFT code's correction for that basis, and may be off by a few tenths of an eV. Its accuracy isn't established for Ti, where the error may be larger.", "Spin–orbit coupling changes r²SCAN's gap by under 0.02 eV.", "As is usual, this G₀W₀ takes only the self-energy's diagonal, and linearises the quasiparticle equation. The weights Z are from the runs without the basis correction.", "The DFT code gives the quasiparticle levels and their correction for the basis, and our own scripts extrapolate them in k-points and interpolate them onto a denser mesh of k-points."]}, "run_times": {"this_property": ["G₀W₀@r²SCAN quasiparticle energies with their ground state, 2 runs (20 atoms, 732 bands, 100 eV screening cutoff): 34 s (9 k-points) and 65 s (18 k-points) on 4 vCPUs (AMD EPYC).", "G₀W₀@r²SCAN quasiparticle energies with their ground state (20 atoms, 64 k-points, 732 bands, 100 eV screening cutoff): 2.2 min on 60 vCPUs (Intel Xeon).", "r²SCAN single point with band energies, 2 runs (20 atoms, 32 k-points): 12 s (bands at 4 k-points) and 13 s (bands at 9 k-points) on 4 vCPUs (AMD EPYC).", "G₀W₀@r²SCAN quasiparticle energies without the basis correction, with their ground state (20 atoms, 64 k-points, 732 bands, 100 eV screening cutoff): 6.5 min on 4 vCPUs (Intel Xeon).", "G₀W₀@r²SCAN quasiparticle energies with the basis correction, with their ground state (20 atoms, 64 k-points, 488 bands, 100 eV screening cutoff): 6.0 min on 4 vCPUs (Intel Xeon).", "r²SCAN+SOC single point with band energies (20 atoms, 32 k-points, with a search for the band edges over many further k-points): 22 s on 16 vCPUs (AMD EPYC).", "Together these used 3.2 vCPU-hours."]}}